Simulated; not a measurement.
{"formula": "K2TlRh3F12", "space_group": "R-3m", "property": "band gap", "method": {"name": "HSE06, without phonons or spin–orbit coupling, but for the values that name the coupling", "program": "dft", "known_error": "In our tests on 13 compounds of Ru, Rh or Os without moments, to which it gave under 2.3 eV, HSE06's gap was always wider than the measured one, by 0.35 eV on average."}, "notes": ["If this gap lies between the filled and the empty d levels of Rh, excitations within that shell can absorb light far below it.", "The change that spin–orbit coupling makes to the gap is from HSE06 made self-consistent with it.", "In our tests on five halides of Tl or Pb, HSE06's gap with the coupling was 0.4 to 1.0 eV narrower than the measured one.", "Coordinates of k are in the reciprocal axes of the conventional cell."], "structure": {"cell": {"a": 7.325, "c": 18.51}, "sites": [["K", "6c", 0, 0, 0.3735], ["Tl", "3a", 0, 0, 0], ["Rh", "9d", 0.5, 0, 0.5], ["F", "18h", 0.1367, 0.8633, 0.1449], ["F", "18h", 0.1366, 0.8634, 0.7295]], "relaxed_in": "r²SCAN", "starting_structure": "a calculated one from the Alexandria database"}, "values": {"band_gap_eV": 2.83, "gap_type": "indirect", "valence_top_at": "zone-boundary point k = (0.5, 0, 0.5)", "conduction_bottom_at": "Γ", "least_direct_gap_eV": 2.9, "least_direct_gap_at": "Γ", "band_gap_with_spin_orbit_eV": 2.76, "least_direct_gap_with_spin_orbit_eV": 2.83}, "ground_state": {"method": "r²SCAN", "program": "dft", "energy_above_hull_meV_per_atom": 30, "band_gap_eV": 1.37, "band_gap_with_spin_orbit_eV": 1.3, "magnetic_order": "none"}, "run_times": {"this_property": ["HSE06 single point (18 atoms, 4×4×4 k-mesh): 35 s on 16 vCPUs (Intel Xeon).", "HSE06 single point with band energies (18 atoms, 16 k-points, bands at 1 k-point): 7 s on 16 vCPUs (AMD EPYC).", "HSE06+SOC single point with band energies (18 atoms, 16 k-points, bands at 1 k-point): 1.8 min on 32 vCPUs (Intel Xeon).", "Together these used 69 vCPU-minutes."]}}